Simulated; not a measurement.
{"formula": "PbPmInBr6", "space_group": "P-31c", "property": "orbital make-up of the electronic states", "method": {"name": "r²SCAN+rVV10, with Löwdin's projections of the states", "program": "our DFT code", "known_error": "In our tests on 61 crystals, our DFT code and VASP agreed within 0.05 eV on a centre and 1 point on a share nine times in ten, but another choice of orbitals often changes a share by 10 to 60% of itself, and typically moves a centre by 0.1 eV, or by 0.3 for an early metal's d and 0.7 for a metal's p."}, "notes": ["Our DFT code projects the states on free atoms' orbitals, made orthogonal by Löwdin's method, and our own script averages over energy, so counts and shares are approximate.", "A shell's centre is the mean energy of the middle 80% of its filled states, over all its element's atoms, and its marks are the means around their 10% and 90% points. Its count includes its share of the bonds, so a formally empty shell has one too.", "Energies are from the valence-band top, and states are counted down to −17 eV. A shell may have gaps between its marks, so its centre is a mean and needn't be a level. Weight in a distant band can pull a mark far out, and the centre too.", "The shares of the highest filled and the lowest empty state are means over any states that are degenerate with them. Those within 0.3 eV can differ, since a flatter band nearby can outweigh that state.", "The rest of the states lies in shells that aren't named, such as most elements' outer s, or in no orbital, as between the atoms. Most metals' empty p shells aren't projected on, so their neighbours' counts and shares take in part of that weight.", "The d shell of Pm is wide enough to take in part of the neighbours' states, so its weight in the filled states can be too high.", "These states are calculated without spin–orbit coupling, which would split Br 4p, In 5p and Pb 6p.", "The remaining notes are on the crystal's structure and ground state.", "Pm is calculated as trivalent, with its 4f electrons held in the core, so their moment and levels are left out. Its PAW file is pslibrary's, regenerated with an added f projector that was set by agreement with VASP.", "The gap in r²SCAN+rVV10 is usually too narrow, but the 4f levels that are left out, above all Pr's and Tb's, can really lie inside a wide gap, and make the real one narrower still.", "With spin–orbit coupling a gap in r²SCAN+rVV10 is usually too narrow, so it needn't be nearer the real one than the gap without.", "The ground state's values with spin–orbit coupling are our DFT code's without it, plus the changes that VASP finds in r²SCAN, since our DFT code can't add it with our PAW files that hold 4f electrons in the core."], "caution": "The crystal's structure or ground state is in some doubt; see the notes after the results.", "structure": {"cell": {"a": 7.615, "c": 13.401}, "sites": [["Pb", "2c", "1/3", "2/3", 0.25], ["Pm", "2d", "2/3", "1/3", 0.25], ["In", "2b", 0, 0, 0], ["Br", "12i", 0.0143, 0.3704, 0.626]], "relaxed_in": "r²SCAN+rVV10", "starting_structure": "a calculated one from the Alexandria database"}, "values": {"filled_shells": {"Pb 6s": {"electrons_per_atom": 2.0, "centre_eV": -7.02, "lower_mark_eV": -8.2, "upper_mark_eV": -1.2}, "Pb 6p": {"electrons_per_atom": 1.4, "centre_eV": null, "lower_mark_eV": null, "upper_mark_eV": -2.3}, "Pm 5d": {"electrons_per_atom": 1.7, "centre_eV": null, "lower_mark_eV": null, "upper_mark_eV": -1.5}, "In 5s": {"electrons_per_atom": 1.9, "centre_eV": -2.22, "lower_mark_eV": -4.4, "upper_mark_eV": -0.2}, "In 5p": {"electrons_per_atom": 0.8, "centre_eV": null, "lower_mark_eV": null, "upper_mark_eV": -2.0}, "Br 4p": {"electrons_per_atom": 5.4, "centre_eV": -2.4, "lower_mark_eV": -3.6, "upper_mark_eV": -1.4}}, "shares_within_0.3_eV_of_the_valence_band_top_percent": {"Br 4p": 46, "In 5s": 44, "Pm 5d": 3, "Pb 6s": 2, "Pb 6p": 2, "the rest": 3}, "shares_within_0.3_eV_of_the_conduction_band_bottom_percent": {"Pm 5d": 55, "In 5p": 18, "Pb 6p": 14, "Br 4p": 7, "the rest": 7}, "shares_of_the_highest_filled_state_percent": {"Br 4p": 53, "In 5s": 35, "Pb 6s": 7, "Pm 5d": 2, "the rest": 3}, "shares_of_the_lowest_empty_state_percent": {"Pm 5d": 64, "In 5p": 26, "Br 4p": 4, "Pb 6p": 2, "the rest": 5}}, "ground_state": {"method": "r²SCAN+rVV10", "program": "our DFT code", "energy_above_hull_meV_per_atom": 59, "magnetic_order_without_4f_moments": "none"}, "notes_on_the_results": {"notes": ["Part of Pb 6p lies far down, among the s bands, which pull its lower mark down to −14.4 eV, and can pull its centre too, which comes out at −4.34 eV, so neither is given as a value.", "Part of Pm 5d lies far down, among the s bands, which pull its lower mark down to −13.0 eV, and can pull its centre too, which comes out at −3.69 eV, so neither is given as a value.", "Part of In 5p lies far down, among the s bands, which pull its lower mark down to −14.6 eV, and can pull its centre too, which comes out at −4.75 eV, so neither is given as a value.", "The remaining notes are on the crystal's structure and ground state.", "The ground state's band edges weren't searched for again with spin–orbit coupling, so its gap with that may be too wide."]}, "run_times": {"this_property": ["Our DFT code, r²SCAN+rVV10 single point with density of states (18 atoms, 48 k-points, 405-point k-mesh for the density of states): 55 s on 16 vCPUs (Intel Xeon)."]}}